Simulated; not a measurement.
{"property": "core-level binding energies and their shifts (XPS)", "surface": "bare Mo(110)", "species": "GaMe3 (trimethylgallium), adsorbed whole. Its Ga is bonded to 3 Mo of the surface; 3 of its C are each bonded to 1 Mo of the surface.", "structure_from": "r²SCAN+rVV10 in our DFT code relaxed it, after a search with a learned potential. It's the lowest structure found in which the adsorbate stays whole, but the search also met a lower product of a reaction. In that functional it lies at -1.99 eV from the clean slab and the free adsorbate.", "series": ["Core levels after adsorption of compounds of Ga on bare Mo(110), changing the ligands", "Core levels after adsorption of the compounds MMe3 on bare Mo(110), changing the central atom M", "Core levels after adsorption of GaMe3 on the close-packed faces of bare metals, changing the metal", "Core levels after adsorption of GaMe3 on the metals, nitrides and oxides that meet in selective deposition, changing the surface"], "slab": "The slab was cut from the bulk crystal, with 4 atomic layers. The lowest 2 are held at the bulk's places. Here its cell has 64 Mo, Ga, 3 C and 9 H in all, on 1.12 nm², which makes 0.89 of the added species per nm².", "definition": "A binding energy is the energy that takes one electron out of that atom's core shell, with the other electrons relaxed and the nuclei held, as in the main line of an X-ray photoelectron spectrum (XPS). It counts from the Fermi level. For a shift from a gas, the clean face's work function is added. A shift is this line less the other, so that a positive one is a higher binding energy. Its initial-state part is the change in the depth of the shell's Kohn–Sham level without a hole, and its final-state part is the rest, which is negative where the hole is better screened. Satellites, multiplets and vibrations are left out.", "method": "Plane-wave PAW DFT in VASP 6.6.1, in r²SCAN, RPBE and PBEsol, all on that one structure, with a cutoff of 450 eV, real-space projectors, Gaussian smearing of 0.15 eV, a Γ-centred 3×3 mesh, and the Coulomb kernel cut off across the vacuum. The PAW files are Mo_sv, Ga_d, C and H. Each energy is the difference of two self-consistent total energies, with and without the hole (ΔSCF). The hole is spherical and has no spin, and the rest of the core is frozen. The runs have no spin. The electron goes to the Fermi level. Our own classical correction, for a charge and its mirror image with the calculated dipole, takes out the repulsion of the hole's periodic images. Charges are Bader's, from critic2, and count the hole's own. They're only a rough guide to a shift, since a hole makes its atom's basin swell, and the border between two atoms of one element moves easily. So a species' gain of Bader electrons overstates what the hole draws from the slab, most of all where its atom is bonded to the surface. A bond here is a distance within about 0.4 Å of the sum of two covalent radii.", "scale": "The calculation gives only differences, so each functional is made to match one measured line of each element, which no shift depends on: Ga 2p3/2 at 1116.4 eV from the Fermi level in gallium (as given by the X-Ray Data Booklet); C 1s at 290.84 eV in CH4 gas (as given by Wang and Chong, 2025); Mo 3d5/2 at 227.9 eV from the Fermi level in molybdenum (as given by the X-Ray Data Booklet).", "known_errors": "Our lab check was on faces of metals, clean and with atoms or small molecules. r²SCAN missed 19 measured shifts of the substrate's own top atoms by 0.07 eV on average, or 20% of their mean size (RPBE by 0.06 eV and PBEsol by 0.06 eV), and by 0.1 at most, and had the right sign in 15 of the 15 of 0.2 eV or more. It missed 34 binding energies by 0.20 eV on average, or 0.05% (RPBE by 0.26 eV and PBEsol by 0.27 eV), and by 0.7 at most. In a change of those from one species or surface to another it missed by 0.29 eV, or 23% of the changes' mean size. That met our own marks. It had no case like this one, with such a species on this sort of substrate, so these values' errors may be larger. The scale of Ga is set in a metallic crystal, and carries over to other materials less well. On such scales r²SCAN's binding energies of gases were off from measurements by -0.1 to +0.1 eV for Sn, -1.2 to -0.3 eV for Ti, -1.1 to -0.3 eV for Cr, +0.3 to +0.4 eV for Fe and +0.2 to +0.9 eV for Co (at most 0.3%), and no other element was tested. A distance between such a line and another element's has that error too, and shifts between like compounds should be surer. On the molecules by which we chose the PAW files, r²SCAN's shifts differed on average from those of all-electron PySCF, whose whole core relaxes, by 0.04 eV for Ga (2%; 4 molecules; 0.29 eV in the final-state part alone), 0.05 eV for C (1%; 10 molecules; 0.03 eV in the final-state part alone) and 0.17 eV for Mo (3%; 4 molecules; 0.04 eV in the final-state part alone). In tests on Al, Cu or Ru, a line moved by 0.02 eV on average and 0.07 at most with the holes twice as far apart, at the same coverage (6 holes, in PBEsol); by 0.01 eV on average and 0.02 at most with a finer k-mesh (6 holes, in PBEsol); by 0.04 eV on average and 0.14 at most with a cutoff of 600 eV and exact projectors (6 holes, in r²SCAN). At the top of a tall species the holes' distance moved one by 0.11 eV. No thicker slab of a metal was tested. No shift of a surface species from a free molecule was checked against measurements, and such a one also has the error of the face's vacuum level. The lines are for this coverage, and include the field of the species in the other cells. In three PBEsol tests outside metals, a quarter of the coverage moved a line by 0.14 to 0.37 eV, or 14 to 27% of the species' change to the vacuum level. A line also depends on its structure: bonds 0.02 Å shorter moved one molecule's Hf 4f by 0.22 eV.", "substrate": {"about": "Its own lines are of a hole in a supercell of 64 atoms of the bulk crystal, at the slab's calculated lattice. The scales' crystals have lattices of their own, so even a pure metal's line can differ a little from the one that sets its scale.", "binding_energy_eV": {"Mo 3d5/2": {"r²SCAN": 227.9, "RPBE": 227.9, "PBEsol": 227.9}}, "clean_face's_work_function_eV": {"r²SCAN": 4.63, "RPBE": 4.45, "PBEsol": 4.74}, "work_function_with_the_species_in_r²SCAN_eV": 4.01}, "lines": [{"line": "Ga 2p3/2", "atom": "Ga1", "which_is": "Ga in GaMe3, bonded to 3 C, and to 3 Mo of the surface", "atoms_like_it_with_itself": 1, "bond_lengths_ang": {"C": [2.01, 2.01, 2.03], "surface Mo": [2.7, 2.72, 2.72]}, "height_over_the_clean_face's_outermost_heavy_atom_ang": 2.2, "binding_energy_eV": {"r²SCAN": 1116.17, "RPBE": 1116.13, "PBEsol": 1116.1}, "shifts": [{"from": "free GaMe3's Ga bonded to 3 C", "eV": {"r²SCAN": -2.36, "RPBE": -2.43, "PBEsol": -2.23}, "initial-state_part_in_r²SCAN_eV": 0.77, "final-state_part_in_r²SCAN_eV": -3.13}], "in_r²SCAN": {"bader_charge_without_and_with_the_hole_e": [0.84, 0.88], "species'_gain_of_bader_electrons_with_the_hole": 0.81, "correction_for_the_hole's_images_already_included_eV": -0.01}}, {"line": "C 1s", "atom": "C2", "which_is": "C in GaMe3, bonded to 3 H and Ga, and to Mo of the surface", "atoms_like_it_with_itself": 3, "bond_lengths_ang": {"H": [1.09, 1.09, 1.12], "Ga": [2.01], "surface Mo": [2.69]}, "height_over_the_clean_face's_outermost_heavy_atom_ang": 2.8, "binding_energy_eV": {"r²SCAN": 283.57, "RPBE": 283.62, "PBEsol": 283.65}, "shifts": [{"from": "free GaMe3's C bonded to 3 H and Ga", "eV": {"r²SCAN": -1.38, "RPBE": -1.5, "PBEsol": -1.29}, "initial-state_part_in_r²SCAN_eV": 1.43, "final-state_part_in_r²SCAN_eV": -2.81}], "in_r²SCAN": {"bader_charge_without_and_with_the_hole_e": [-0.46, -1.22], "species'_gain_of_bader_electrons_with_the_hole": 0.56, "range_of_the_like_atoms'_initial-state_shifts_from_this_one_eV": [0.0, 0.07], "correction_for_the_hole's_images_already_included_eV": -0.02}}, {"line": "Mo 3d5/2", "atom": "Mo3", "which_is": "surface Mo bonded to 10 Mo, and to C and Ga of the species", "atoms_like_it_with_itself": 3, "bond_lengths_ang": {"Mo": "2.70 to 3.26", "species C": [2.69], "species Ga": [2.72]}, "height_over_the_clean_face's_outermost_heavy_atom_ang": 0.1, "binding_energy_eV": {"r²SCAN": 227.77, "RPBE": 227.76, "PBEsol": 227.77}, "shifts": [{"from": "the substrate's own line", "eV": {"r²SCAN": -0.12, "RPBE": -0.14, "PBEsol": -0.13}, "initial-state_part_in_r²SCAN_eV": 0.02, "final-state_part_in_r²SCAN_eV": -0.14}], "in_r²SCAN": {"bader_charge_without_and_with_the_hole_e": [0.11, -0.34], "correction_for_the_hole's_images_already_included_eV": 0.0}}], "agreement_of_the_functionals": {"shifts_whose_sign_they_agree_on": 3, "shifts_whose_sign_they_disagree_on": 0, "their_mean_span": "0.14 eV, or 11% of the shifts' mean size"}, "clean_face's_top_atoms'_binding_energies_in_r²SCAN_eV": ["Mo bonded to 10 Mo, 0.0 Å deep: 227.71", "Mo bonded to 14 Mo, 2.1 Å deep: 228.03"], "structure": {"about": "In Å, with z along the outward normal. The atoms with lines are numbered, and the rest of the species and the slab's nearest atoms follow.", "cell_ang": [[10.891, 0.0, 0.0], [-3.63, 10.268, 0.0], [0.0, 0.0, 21.0]], "atoms": ["Ga1 0.00 0.00 0.00", "C2 0.24 1.91 0.57", "Mo3 -1.41 -0.99 -2.10", "C 1.61 -1.14 0.48", "H 2.31 -1.63 -0.26", "H 1.24 -1.97 1.07", "H 2.27 -0.51 1.07", "H 1.07 1.93 1.28", "H -0.68 2.24 1.05", "H 0.50 2.73 -0.15", "C -1.72 -0.86 0.57", "H -2.41 -1.38 -0.15", "H -1.46 -1.65 1.28", "H -2.34 -0.10 1.05", "Mo 1.39 -0.98 -2.09", "Mo 0.47 1.67 -2.10", "Mo -2.28 -2.24 -4.33", "Mo 3.16 -6.06 -2.20", "Mo -4.12 -0.96 -2.20", "Mo -0.48 -3.55 -2.20", "Mo 2.26 -3.55 -2.21", "Mo -6.79 -0.95 -2.21", "Mo -0.45 0.32 -4.30", "Mo -2.31 1.64 -2.22", "Mo 2.27 4.19 -2.20", "Mo -3.20 -3.54 -2.20", "Mo -3.18 0.32 -4.31", "Mo 0.43 -2.23 -4.31", "Mo 3.19 1.63 -2.20"]}, "run_times": ["the ground state of a slab in VASP, in PBEsol and then RPBE and then r²SCAN (77 atoms): 2,534 s on 16 vCPUs (AMD EPYC).", "a core hole of a slab in VASP, in PBEsol and then RPBE and then r²SCAN, 3 runs (77 atoms): 1,603 to 4,649 s each on 16 vCPUs (AMD EPYC)."]}